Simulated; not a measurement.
{"formula": "Ba4IrGa3", "space_group": "Pmm2", "property": "orbital make-up of the electronic states", "method": {"name": "r²SCAN, with Löwdin's projections of the states", "program": "our DFT code", "known_error": "In our tests on 61 crystals, our DFT code and VASP agreed within 0.05 eV on a centre and 1 point on a share nine times in ten, but another choice of orbitals often changes a share by 10 to 60% of itself, and typically moves a centre by 0.1 eV, or by 0.3 for an early metal's d and 0.7 for a metal's p."}, "notes": ["Our DFT code projects the states on free atoms' orbitals, made orthogonal by Löwdin's method, and our own script averages over energy, so counts and shares are approximate.", "A shell's centre is the mean energy of the middle 80% of its filled states, over all its element's atoms, and its marks are the means around their 10% and 90% points. Its count includes its share of the bonds, so a formally empty shell has one too.", "Energies are from the Fermi level, and states are counted down to −12 eV, or −17 for Ba 5p, Ga 4s and Ga 4p. A shell may have gaps between its marks, so its centre is a mean and needn't be a level. Weight in a distant band can pull a mark far out, and the centre too.", "Densities of states are of both spins, and are converged to about 5%, except beside narrow peaks and in dips. Those at the Fermi level are averaged over about 0.1 eV, so beside a steep edge they take in its tail.", "The rest of the states lies in shells that aren't named, such as most elements' outer s, or in no orbital, as between the atoms. Most metals' empty p shells aren't projected on, so their neighbours' counts and shares take in part of that weight.", "The empty d shell of Ba is projected on for the shares, and not for the counts.", "The d shell of Ba is wide enough to take in part of the neighbours' states, so its weight at the Fermi level can be too high.", "These states are calculated without spin–orbit coupling, which would split Ba 5p and Ir 5d."], "values": {"filled_shells": {"Ba 5p": {"electrons_per_atom": 5.9, "centre_eV": -14.15, "lower_mark_eV": -14.5, "upper_mark_eV": -13.9}, "Ir 5d": {"electrons_per_atom": 8.5, "centre_eV": -2.07, "lower_mark_eV": -2.9, "upper_mark_eV": -1.2}, "Ga 4s": {"electrons_per_atom": 1.4, "centre_eV": -6.08, "lower_mark_eV": -7.5, "upper_mark_eV": -2.8}, "Ga 4p": {"electrons_per_atom": 2.8, "centre_eV": -1.78, "lower_mark_eV": -6.6, "upper_mark_eV": -0.3}}, "states_at_the_fermi_level_per_eV_per_atom": 0.79, "mean_states_per_eV_per_atom_in_ranges_from_the_fermi_level": {"−1.5 to 0 eV": 0.68, "−0.3 to 0 eV": 0.62, "0 to 0.3 eV": 1.12, "0 to 1.5 eV": 0.93}, "shares_at_the_fermi_level_percent": {"Ba 5d": 45, "Ga 4p": 37, "Ir 5d": 7, "Ga 4s": 1, "the rest": 10}, "states_at_the_fermi_level_per_eV_per_atom_of_its_element": {"Ba 5d": 0.71, "Ir 5d": 0.47, "Ga 4s": 0.024, "Ga 4p": 0.78}}, "structure": {"cell": {"a": 4.502, "b": 5.022, "c": 11.832}, "sites": [["Ba", "1a", 0, 0, 0], ["Ba", "1b", 0, 0.5, 0.4719], ["Ba", "1c", 0.5, 0, 0.7011], ["Ba", "1d", 0.5, 0.5, 0.1967], ["Ir", "1a", 0, 0, 0.2979], ["Ga", "1b", 0, 0.5, 0.7929], ["Ga", "1c", 0.5, 0, 0.3851], ["Ga", "1d", 0.5, 0.5, 0.9005]], "relaxed_in": "r²SCAN", "starting_structure": "a calculated one from the Alexandria database"}, "ground_state": {"method": "r²SCAN", "program": "our DFT code", "energy_above_hull_meV_per_atom": 48, "magnetic_order": "none"}, "notes_on_the_results": {"notes": ["Within 1.5 eV of the Fermi level the density of states, per eV and atom and averaged over about 0.1 eV, is highest (1.16) at +0.20 eV. Within 1.5 eV of the Fermi level it is lowest (0.52) at −0.75 eV."]}, "run_times": {"this_property": ["Our DFT code, r²SCAN single point with density of states, 2 runs (8 atoms, 168 k-points, 1,170-point k-mesh for the density of states): 43 to 50 s each on 16 vCPUs (AMD EPYC).", "Of these, the runs added for the analysis of the shells (methods run: r²SCAN) used 11 vCPU-minutes.", "Of these, the runs added for the analysis of the Fermi level (methods run: r²SCAN) used 13 vCPU-minutes.", "A calculation may also rest on runs that weren't added for it."]}}